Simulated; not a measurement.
{"formula": "Cs8As2Se", "space_group": "Immm", "property": "effective masses", "method": {"name": "r²SCAN+rVV10 without spin–orbit coupling or phonons, as the bare bands' conductivity masses, averaged over each edge's carriers at 300 K", "program": "The DFT code and BoltzTraP2 26.3.1", "known_error": "In our tests against HSE06 with spin–orbit coupling, r²SCAN's mean masses were 8% off for the electrons of 12 semiconductors and 13% off for the holes of nine, which were mostly too light."}, "notes": ["A carrier's mass is the harmonic mean over directions.", "The distance to the next band is the least at one k-point, among the states within 0.1 eV of the edge.", "Coordinates of k are in the reciprocal axes of the conventional cell."], "caution": "The crystal's structure or ground state is in some doubt; see the notes after the results.", "values": {"electron_mass_mₑ": 0.36, "electron_masses_by_direction_mₑ": {"along c": 0.33, "along a": 0.37, "along b": 0.38}, "electron_density_of_states_mass_mₑ": 0.34, "effective_density_of_conduction_states_at_300_K_per_cm3": 4.9e+18, "conduction_bottom_at": "Γ", "distance_to_the_next_conduction_band_eV": 0.73, "hole_mass_mₑ": 1.6, "hole_masses_by_direction_mₑ": {"along b": 0.99, "along a": 1.4, "along c": 5.4}, "hole_density_of_states_mass_mₑ": 2.6, "effective_density_of_valence_states_at_300_K_per_cm3": 1.1e+20, "valence_top_at": "near k = (0.43, 0, 1)", "distance_to_the_next_valence_band_eV": 0.0}, "structure": {"cell": {"a": 6.02, "b": 8.684, "c": 18.138}, "sites": [["Cs", "4g", 0, 0.2723, 0], ["Cs", "4i", 0, 0, 0.1795], ["Cs", "8l", 0, 0.2329, 0.3506], ["As", "4j", 0.5, 0, 0.3181], ["Se", "2b", 0, 0.5, 0.5]], "relaxed_in": "r²SCAN+rVV10", "starting_structure": "a calculated one from the Alexandria database"}, "ground_state": {"method": "r²SCAN+rVV10", "program": "dft", "energy_above_hull_meV_per_atom": 3, "magnetic_order": "none"}, "notes_on_the_results": {"notes": ["The remaining notes are on the crystal's structure and ground state.", "At its size, the gap in r²SCAN+rVV10 is typically 20 to 40% too narrow, by our tests, and can be under half the real one."]}, "run_times": {"this_property": ["r²SCAN+rVV10 single point with band energies, 6 runs (11 atoms, 48 k-points): from 6 s (bands at 31 k-points) to 50 s (bands at 320 k-points) on 16 vCPUs, summing to 2.7 min.", "r²SCAN+rVV10 single point with band energies (11 atoms, 48 k-points, bands at 1 k-point): 21 s on 4 vCPUs (Intel Xeon).", "BoltzTraP2, band interpolation and Boltzmann transport (11 atoms, 7 bands, 424 irreducible k-points): 11 s on 4 vCPUs (Intel Xeon).", "Together these used 46 vCPU-minutes."]}}